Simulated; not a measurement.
{"formula": "La4Rh3Au", "space_group": "Pmm2", "property": "electric field gradients and quadrupole couplings", "method": {"name": "r²SCAN", "program": "dft", "known_error": "These runs use's own PAW data, which differ from the ground state's."}, "notes": ["The gradients are for atoms at rest. Vzz is the tensor's principal value of largest size. A coupling is the size of eQVzz/h, for the isotope's tabulated quadrupole moment Q (Stone, IAEA, INDC(NDS)-0833, 2021). A site's number counts its element's sites in the structure's order.", "Spin–orbit coupling is left out, which can move the gradients at and beside Au. In our tests it moved some heavy elements' by next to nothing, and Bi's in Bi₂Se₃ by over half."], "structure": {"cell": {"a": 3.997, "b": 4.561, "c": 10.78}, "sites": [["La", "1a", 0, 0, 0], ["La", "1b", 0, 0.5, 0.2957], ["La", "1c", 0.5, 0, 0.5027], ["La", "1d", 0.5, 0.5, 0.7686], ["Rh", "1a", 0, 0, 0.7444], ["Rh", "1b", 0, 0.5, 0.5523], ["Rh", "1c", 0.5, 0, 0.2388], ["Au", "1d", 0.5, 0.5, 0.066]], "relaxed_in": "r²SCAN", "starting_structure": "a calculated one from the Alexandria database"}, "values": {"sites": {"La1": {"Vzz_1e21_V_per_m2": 5.88, "asymmetry": 0.3, "isotope": "139La", "quadrupole_coupling_size_MHz": 29.3, "highest_NQR_line_MHz": 6.22}, "La2": {"Vzz_1e21_V_per_m2": 5.27, "asymmetry": 0.01, "isotope": "139La", "quadrupole_coupling_size_MHz": 26.2, "highest_NQR_line_MHz": 5.62}, "La3": {"Vzz_1e21_V_per_m2": 6.58, "asymmetry": 0.42, "isotope": "139La", "quadrupole_coupling_size_MHz": 32.8, "highest_NQR_line_MHz": 6.9}, "La4": {"Vzz_1e21_V_per_m2": -1.4, "asymmetry": 0.11, "isotope": "139La", "quadrupole_coupling_size_MHz": 6.99, "highest_NQR_line_MHz": 1.5}, "Rh1": {"Vzz_1e21_V_per_m2": -4.34, "asymmetry": 0.37}, "Rh2": {"Vzz_1e21_V_per_m2": -6.71, "asymmetry": 0.14}, "Rh3": {"Vzz_1e21_V_per_m2": -5.77, "asymmetry": 0.31}, "Au": {"Vzz_1e21_V_per_m2": 21.8, "asymmetry": 0.23, "Vzz_axis": "along a", "isotope": "197Au", "quadrupole_coupling_size_MHz": 289, "highest_NQR_line_MHz": 146}}}, "ground_state": {"method": "r²SCAN", "program": "dft", "energy_above_hull_meV_per_atom": 30, "magnetic_order": "none"}, "notes_on_the_results": {"notes": ["By Löwdin's projections in the DFT code, Au's d orbitals hold 9.56 electrons, and dxy + dx²−y² − (dxz + dyz)/2 − dz² is −0.01, with z along the axis of Vzz. These counts move charge from anions to cations, so they compare only between sites with like neighbours, and to about 0.03 electron. A positive imbalance makes Vzz more positive, but uneven p orbitals, which aren't counted, often outweigh it.", "The gradient at Au is less sure than the known error says. Those of linear gold(I) were 11 to 38% too small, and those of square-planar gold(III) up to 1.9 mm/s off, most of all where the measured one is near zero.", "At La1, La2, La3, La4, Rh1, Rh2 and Rh3, a coarser mesh of k-points may change the gradient by up to a quarter, or by 0.04 × 10²¹ V/m² where it is small."]}, "run_times": {"this_property": ["r²SCAN single point with electric field gradients (8 atoms, 1,950 k-points): 56 s on 16 vCPUs (Intel Xeon).", "r²SCAN single point with electric field gradients on a coarser k-mesh as a check (8 atoms, 960 k-points): 2.3 min on 4 vCPUs (Intel Xeon).", "r²SCAN single point (8 atoms, 432 k-points): 48 s on 4 vCPUs (AMD EPYC).", "Together these used 27 vCPU-minutes."]}}